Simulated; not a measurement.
{"molecule": "GaHFCl", "what": "The cross section and rate for the ionisation of chlorofluorohydridogallium by electrons, with its polarisability, in the gas", "formula": "HClFGa", "about": "Each species is calculated as one molecule in vacuum, in its lowest form found. Molecules are chosen to fill series, and some have never been made.", "series": ["The ions of MHFCl, in the gas"], "method": {"structure": "The lowest form found of the neutral, a singlet, from starts that the learned potential OrbMol-v2 proposed. It was relaxed in ωB97X-D3(BJ), in PySCF.", "cross_section": "The binary-encounter-Bethe (BEB) model of Kim and Rudd (Phys. Rev. A 50, 3954), a formula with no fitted constant, on the binding and kinetic energies of Hartree–Fock orbitals from PySCF 2.15.1. Those are in def2-TZVP. The level with the largest share (95%) of the orbital that ωB97X-D3(BJ)'s ion lacks is moved to ωB97M-V's vertical ionisation energy, as is any that lies above that, and the others keep Hartree–Fock's energies, which are often too deep. The rates depend strongly on those levels, so they're rougher than the peak. It's the total over all the ions that a collision gives, but leaves out excitation followed by autoionisation. Orbitals of like energies are listed together. Atoms beyond Ne have that basis uncontracted, and SBKJC core potentials, after Huo and Kim (Chem. Phys. Lett. 319, 576). Ionisation from those cores is left out.", "on_G₀W₀'s_levels": "The same sum, on ωB97X-D3(BJ)'s orbitals in that basis, with their binding energies from PySCF's G₀W₀ (density-fitted, by analytic continuation), and with no level moved. Each estimates a band of the photoelectron spectrum, without spin–orbit coupling, though beyond about 20 eV a real band often breaks up into satellites. Levels that DFT puts deeper than 40 eV only keep DFT's energies, and are marked so. A level's make-up is Löwdin's, in the free atoms' orbitals.", "dipole_and_polarisability": "ωB97M-V without its VV10 term, in PySCF, with all electrons in x2c-TZVPPall and diffuse functions. The polarisability is the electronic part alone, from the dipole in small static fields."}, "checks_against_measurements": ["On 13 measured peak cross sections of main-group molecules (etchants, CO2 and halides of Si, Ga, Ge and Sn), BEB on Hartree–Fock's levels is off by a mean of 1.54 Å² (20.6%), and it misses the limits that were set beforehand (20% in values, 50% in their differences, and 85% of those with the right sign). Its mean signed error is -9.8%, and its largest is 3.71 Å². Its differences between related molecules are 38% off, and 10 of the 11 that are clearly not zero have the right sign. On those 13, BEB on G₀W₀'s levels is off by 22.7%, and misses the limits too. On 7 more (alcohols, oxides of nitrogen and C2H2), which are too few to judge, the two are off by 12.5% and 20.6%, or 16.1% and 19.5% with a rough value for SiMe4.", "The rates, and the cross sections away from the peak, aren't checked.", "On 240 measured photoelectron bands up to 20 eV, of 50 small closed-shell molecules with no metal (matched in order), G₀W₀ is off by a mean of 0.24 eV (1.6%) and at most 1.0 eV, which passes the limit of 3% that was set beforehand. On 58 measured first bands of closed shells, many with heavy atoms, G₀W₀ is off by a mean of 0.15 eV (1.3%) and at most 0.5 eV, which passes the limit of 3% that was set beforehand. Radicals' aren't checked.", "On 16 measured polarisabilities (of hydrides, halides, three metallocenes and OsO4), ωB97M-V is off by a mean of 0.31 Å³ (3.6%), which passes the limit of 6% that was set beforehand, as do its trends. It had no case like this one, so this counts as unchecked."], "vertical_ionisation_energy_eV": {"ωB97M-V": 12.02, "PBE0-D3(BJ)": 11.84, "r²SCAN-D4": 11.68, "B2GP-PLYP-D3(BJ)": 12.03, "CCSD(T)": 12.09}, "Hartree–Fock_orbitals_[binding_eV,kinetic_eV,electrons]": [[12.7, 27.4, 2, "moved to the ionisation energy"], [13.0, 23.9, 2], [13.6, 30.0, 2], [15.5, 42.1, 2], [16.7, 80.6, 4], [18.4, 62.3, 2], [29.4, 33.1, 2], [33.7, 346.5, 10], [41.7, 108.1, 2], [124.8, 166.7, 6], [180.8, 88.5, 2], [714.3, 1013.4, 2]], "BEB_cross_section_Å²": {"15 eV": 0.536, "20 eV": 1.98, "30 eV": 4.16, "50 eV": 6.14, "70 eV": 6.74, "100 eV": 6.79, "200 eV": 5.76, "500 eV": 3.68, "1000 eV": 2.34}, "its_peak": {"eV": 86, "Å²": 6.83}, "BEB_rate_coefficient_for_Maxwellian_electrons_m³_per_s": {"kT = 2 eV": {"value": 7e-17, "with_the_methods'_highest_and_lowest_ionisation_energies": [6.9e-17, 7.8e-17]}, "kT = 3 eV": {"value": 8.1e-16, "with_the_methods'_highest_and_lowest_ionisation_energies": [8e-16, 8.6e-16]}, "kT = 5 eV": {"value": 6.7e-15, "with_the_methods'_highest_and_lowest_ionisation_energies": [6.6e-15, 6.9e-15]}, "kT = 10 eV": {"value": 4e-14, "with_the_methods'_highest_and_lowest_ionisation_energies": [4e-14, 4.1e-14]}}, "on_G₀W₀'s_levels": {"G₀W₀_levels_[binding_eV,kinetic_eV,electrons,make-up]": [[12.2, 30.6, 2, "85% Cl 3p"], [12.4, 26.3, 2, "93% Cl 3p"], [12.9, 46.2, 2, "43% Cl 3p, 25% F 2p"], [14.5, 61.5, 2, "51% F 2p, 29% Cl 3p"], [14.6, 81.9, 2, "92% F 2p"], [14.8, 65.5, 2, "71% F 2p"], [17.0, 46.4, 2, "36% F 2p, 30% Ga 4s"], [25.2, 118.0, 2, "61% Cl 3s, 27% Ga 3d"], [28.1, 260.4, 2, "75% Ga 3d, 21% Cl 3s"], [28.1, 348.0, 8, "98% Ga 3d"], [35.8, 108.3, 2, "87% F 2s"], [106.8, 165.5, 6, "100% Ga 3p", "DFT's"], [157.6, 87.9, 2, "99% Ga 3s", "DFT's"], [672.8, 1012.9, 2, "100% F 1s", "DFT's"]], "BEB_cross_section_Å²": {"15 eV": 0.624, "20 eV": 2.25, "30 eV": 4.54, "50 eV": 6.66, "70 eV": 7.3, "100 eV": 7.38, "200 eV": 6.33, "500 eV": 4.09, "1000 eV": 2.61}, "its_peak": {"eV": 88, "Å²": 7.42}, "BEB_rate_coefficient_for_Maxwellian_electrons_m³_per_s": {"kT = 2 eV": 8.2e-17, "kT = 3 eV": 9.3e-16, "kT = 5 eV": 7.5e-15, "kT = 10 eV": 4.5e-14}, "agreement": "Its first level, at 12.15 eV, is 1% above ωB97M-V's vertical ionisation energy. Its peak is 9% above that on Hartree–Fock's levels, and its rate at kT = 3 eV is 15% above theirs."}, "in_ωB97M-V": {"dipole_moment_D": 2.24, "mean_polarisability_Å³": 6.12}, "atoms_in_ωB97X-D3(BJ)_Å": "Ga 0.000 0.000 0.000; H 0.415 -0.886 -1.186; F -0.052 1.740 -0.157; Cl -0.551 -0.690 1.926", "run_times": ["ωB97X-D3(BJ) relaxations of a neutral species, with its vibrations, and its single points in four functionals and with spin–orbit coupling, and its ions at that structure, its Hartree–Fock orbitals and its dipole in small fields, in PySCF (4 atoms): 165 s on 4 vCPUs (AMD EPYC).", "ωB97X-D3(BJ) single points of a neutral and its cation, with the neutral's Hartree–Fock orbitals and G0W0 levels, in PySCF (4 atoms): 36 s on 4 vCPUs (AMD EPYC)."]}